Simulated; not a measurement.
{"formula": "SrYF5", "space_group": "C2/c", "property": "point defect", "of": {"defect": "Tm on Y's site"}, "method": {"name": "r²SCAN supercell at one k-point, searched from several starting structures in PBEsol, corrected for its size, and set against HSE06's band edges, with the 4f electrons of Tm held in the core, as many as Tm³⁺ has", "program": "VASP 6.6.1, with our DFT code for the band edges and the permittivity, and pydefect 0.10.1 for the correction", "known_error": "This sort of defect wasn't checked systematically, but donors' levels deeper than 0.1 eV were 0.4 eV from measured ones on average, and anion vacancies' 0.6 eV; any level at which the 4f shell of Tm gains or loses an electron is missing, and so is any charge that needs one; formation energies were 0.5 eV off for Schottky and Frenkel pairs, nearly all in halides, and a like calculation of neutral oxygen vacancies was 0.8 eV off."}, "notes": ["Charges from +2 to −2 were calculated, in a supercell of 56 atoms whose images lie 9.8 Å apart. There, at one mean-value k-point, away from Γ, VASP relaxed 15 defect structures with PBEsol, and then, with r²SCAN, the best at each charge that the defect held. A relaxation stops, often at its first step in the second functional, once it is predicted to gain under 4 meV more in the first or 8 meV in the second, and that gain is counted. One that runs out of steps may have up to 50 meV left. The size correction (after Kumagai and Oba) uses a static permittivity of 8 to 32 by axis.", "The 4f electrons of Tm are held in the core, so any band edge, level or trapping that they would bring is left out.", "F₂ is taken as no richer than at 1000 K and 1 bar, and all else is at 0 K.", "An electron that might trap itself beside it wasn't sought. Only the nearest neighbours are listed, so longer bonds may be left out. HSE06 often makes so wide a gap too narrow, by a few tenths of an eV or, in the widest, by over 2 eV, so levels may lie further from one edge or both than is given, and one just inside the true gap may be missed. The edges' error also passes into the formation energies of charged states, and of those with a shallow or localised carrier.", "The remaining notes are on the crystal's structure and ground state.", "The gap of a halide in r²SCAN is typically 25 to 35% too narrow, by our tests."], "caution": "Some of these results are doubtful; see the notes after them.", "values": {"host_band_gap_eV": 9.48, "stable_charges": [0], "further_charges_may_be_stable": true, "transition_levels": [], "formation_energy_with_fermi_level_at_valence_band_top_eV": {"0": 0.1}, "formation_energy_with_fermi_level_in_mid_gap_eV": 0.1, "growth_for_these_energies": {"favours_the_defect": "most", "chemical_potentials_from_elements_at_0_K_eV": {"Tm": -15.01, "Y": -14.67}, "in_equilibrium_with": ["the phases into which the crystal would decompose, in its place", "solid Sr₄Y₃F₁₇ (structure by analogy)", "solid Sr₄Tm₃F₁₇ (structure by analogy)"]}}, "structure": {"cell": {"a": 4.289, "b": 15.66, "c": 5.673, "beta": 93.2}, "sites": [["Sr", "4e", 0, 0.1766, 0.25], ["Y", "4e", 0, 0.4239, 0.25], ["F", "4e", 0, 0.8757, 0.25], ["F", "8f", 0.0081, 0.3106, 0.0007], ["F", "8f", 0.2354, 0.4617, 0.6028]], "relaxed_in": "r²SCAN", "starting_structure": "a calculated one, made by putting other elements into a structure from the Materials Project or the Crystallography Open Database and relaxing it with the learned potential PET-OMat"}, "ground_state": {"method": "r²SCAN", "program": "our DFT code", "energy_above_hull_meV_per_atom": 16, "magnetic_order": "none"}, "notes_on_the_results": {"notes": ["Aligned by the mean electrostatic potential, HSE06's valence-band top lies 1.06 eV below r²SCAN's, and its conduction-band bottom 0.38 eV above r²SCAN's, whose gap is 8.04 eV with the supercell's settings. Unless it is said below, a deep level stays put while those edges move, so its depth changes by that edge's shift.", "At a charge of 0, it has 8 F at 2.21 to 2.25 Å, where Y had 8 F at 2.24 to 2.27 Å. At a charge of −1, with one unpaired electron and 77% of the atoms' spin on one Y, it has 8 F at 2.19 to 2.24 Å, where Y had 8 F at 2.24 to 2.27 Å. At a charge of +1 the defect has the localised hole. It is shared by two F, which close from 2.66 to 1.96 Å and hold 49% of its orbital each.", "These energies put the crystal 16 meV per atom above its competing phases of other formulas, which is within the functional's error, so it is taken as level with them, which narrows the chemical potentials' range or fixes them.", "The following capture's numbers are only for information, and aren't settled, since the energy of one of its two charges isn't. At a charge of +1 the defect can capture an electron from the conduction-band bottom, which frees 7.55 eV. The atoms then move, by 5.3 amu^½ Å in mass-weighted distance, and give 2.83 eV to phonons, so the emission peaks at 4.71 eV. Of that relaxation, 0.73 eV is the correction for the cell's size, mostly for the ions' polarisation beyond it. The motion and its forces are only those within the cell. By the forces that set off that motion, the phonons' mean energy is 52 meV, and so the Huang–Rhys factor is 55. That makes the band 0.90 eV wide at half its height in the cold, and 1.03 eV at 300 K. The two states' parabolas cross 2.0 eV up, which is the classical barrier to capture without light. Any error in HSE06's gap passes into these energies.", "At a charge of −1, but for the move of the conduction-band bottom to HSE06's, electrons are bound hardly more deeply than in the perfect crystal, if at all, and may lie on the host. So that charge isn't counted. A hole traps itself beside it by 1.94 eV, and in the perfect crystal by 1.85 eV, so the defect hardly binds it, and the energy and levels at a charge of +1 aren't counted. Whether a charge more negative than 0 is stable isn't known, since that turns on an energy that this method can't give.", "These numbers aren't settled, and are only for information. With the Fermi level at the valence-band top, the formation energy came out at −1.84 eV at a charge of +1 and 9.11 eV at −1. A localised carrier's energy is from an orbital of the distorted cell without it, and moves with its band edge from r²SCAN to HSE06. Counted from the valence-band top, the runs put the level (+1/0) at 1.94 eV and the level (0/−1) at 9.01 eV."]}, "run_times": {"this_property": ["Our DFT code, r²SCAN single point (14 atoms, 48 k-points): 7 s on 4 vCPUs (AMD EPYC).", "Our DFT code, HSE06 single point with band energies (14 atoms, 36 k-points, bands at 3 k-points): 39 s on 16 vCPUs (AMD EPYC).", "Our DFT code, r²SCAN single point with band energies (14 atoms, 108 k-points, bands at 4 k-points): 11 s on 4 vCPUs (AMD EPYC).", "Our DFT code, r²SCAN DFPT Γ-point phonons, permittivity and Born charges with their ground state (14 atoms, 48 k-points, further k-points of its own for the field's response): 29 s on 16 vCPUs (AMD EPYC).", "pydefect, finite-size charge corrections, 20 runs: 2 to 3 s each on 4 vCPUs, summing to 41 s.", "Its runs, timed or not, include those on the perfect crystal, and any on an element, but not those behind its hull of competing phases."]}}